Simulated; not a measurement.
{"formula": "Ca4La2Bi3O2", "space_group": "I4/mmm", "property": "Bader charges", "method": {"name": "r²SCAN+rVV10, with Bader's analysis of the density", "program": "our DFT code", "known_error": "In our tests on over 100 crystals, our DFT code's and VASP's mean charges of an element differed by 0.01 e in the median, and by about 0.3 e at most, in perchlorates, where our DFT code's match a calculation with all the electrons."}, "notes": ["Sites are numbered by element in the order of the structure's list, and are given only where an element's atoms differ by 0.05 e or more.", "A Bader charge is not an oxidation state: in a salt it's usually smaller, and in an alloy it also counts how the atoms share the space.", "Our own script averages the atoms' charges, and gives any maximum of the density on a bond between two like atoms of a non-metal or metalloid to those atoms.", "Electrons between the atoms, as in an electride, count as an atom's unless the density has a maximum there.", "The values leave out spin–orbit coupling."], "values": {"mean_charges_e": {"Ca": 1.41, "La": 1.56, "Bi": -1.93, "O": -1.49}, "charges_of_unlike_sites_e": {"Bi1": -2.01, "Bi2": -1.89}, "mean_basin_volumes_Å3": {"Ca": 14.1, "La": 25.3, "Bi": 50.8, "O": 17.2}}, "structure": {"cell": {"a": 4.76, "c": 25.941}, "sites": [["Ca", "8g", 0, 0.5, 0.0822], ["La", "4e", 0, 0, 0.3089], ["Bi", "2a", 0, 0, 0], ["Bi", "4e", 0, 0, 0.1761], ["O", "4e", 0, 0, 0.3995]], "relaxed_in": "r²SCAN+rVV10", "starting_structure": "a calculated one from the Alexandria database"}, "ground_state": {"method": "r²SCAN+rVV10", "program": "our DFT code", "energy_above_hull_meV_per_atom": 30, "magnetic_order": "none"}, "run_times": {"this_property": ["Our DFT code, r²SCAN+rVV10 single point with Bader charges (11 atoms, 288 k-points): 36 s on 4 vCPUs (AMD EPYC)."]}}